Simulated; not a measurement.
{"formula": "Cs3CuHg2F9", "space_group": "C2/m", "property": "magnetic ground state among collinear orders", "method": {"name": "r²SCAN", "program": "dft", "known_error": "On insulators without a U in our tests, it told rightly whether a magnet has a net moment or is an antiferromagnet in 124 of 135, missed measured ordered moments by 0.4 μB on average, and gave an order to 9 of 22 that really have none. Its competing phases and elements may have used any of our builds. Put on one zero, their energies agreed within 0.13 meV per atom in nine of ten, but about one magnetic run in fifty ended in another state."}, "notes": ["The moments are spins alone, and a site's is that within a sphere whose radius is about 0.4 of its atom's shortest bond.", "A label such as F3 counts that element's sites, in the structure's order.", "The values with spin–orbit coupling rest on a further run, with no atom moved and the spins started along c. All the others leave it out."], "caution": "Some of these results are doubtful; see the notes after them.", "structure": {"cell": {"a": 10.849, "b": 6.303, "c": 7.722, "beta": 90.4}, "sites": [["Cs", "2a", 0, 0, 0], ["Cs", "4i", 0.3357, 0, 0.332], ["Cu", "2c", 0, 0, 0.5], ["Hg", "4i", 0.3314, 0, 0.8169], ["F", "2b", 0, 0.5, 0], ["F", "4e", 0.25, 0.25, 0], ["F", "4i", 0.141, 0, 0.6466], ["F", "8j", 0.0838, 0.238, 0.346]], "relaxed_in": "r²SCAN", "starting_structure": "a calculated one from the Alexandria database"}, "values": {"magnetic_order": "antiferromagnetic", "kind_of_order_is_decided_in_this_method": true, "net_moment_μB_per_formula_unit": 0.0, "site_moments_μB": {"Cu": [0.75, -0.75], "F3": [0.05, -0.05]}, "with_spin_orbit": {"sizes_of_spin_moments_μB": {"Cu": 0.75}}, "without_it_on_the_same_k_points": {"sizes_of_spin_moments_μB": {"Cu": 0.75}}, "list_of_orders": [{"order": "parallel spins", "energy_meV_per_magnetic_atom": 0}, {"order": "spins opposed in none of the Cu–Cu pairs at 6.26 Å and all at 7.71 Å", "energy_meV_per_magnetic_atom": 1.7}, {"order": "spins opposed in 1/3 of the Cu–Cu pairs at 6.26 Å and none at 7.71 Å", "energy_meV_per_magnetic_atom": 14.7}, {"order": "spins opposed in 2/3 of the Cu–Cu pairs at 6.26 Å and none at 7.71 Å", "energy_meV_per_magnetic_atom": 15.7}, {"order": "the ground state's order (spins opposed in 2/3 of the Cu–Cu pairs at 6.26 Å and all at 7.71 Å)", "energy_meV_per_magnetic_atom": 15.9}]}, "ground_state": {"method": "r²SCAN", "program": "dft", "energy_above_hull_meV_per_atom": 18}, "notes_on_the_results": {"notes": ["By their coarse meshes of k-points, the list's energies can be several meV off.", "The crystal's relaxation began in space group P-3m1 with 15 atoms in the primitive cell, and didn't keep that symmetry.", "Spins are opposed in all of the Cu–Cu pairs at 6.27 Å and in none at 6.30 Å. With its spins parallel, the net moment is 1.00 μB per formula unit, which counts the spin outside the spheres too.", "This is the lowest state found from eight collinear starts. The list's distances and energies, per Cu, are from rougher runs with fewer k-points, on the structure to which parallel spins first relaxed. With the two compared states relaxed and with the full k-points, this state lies 3.3 meV per Cu below parallel spins. The list leaves out the state without moments, which lies at +349. In the list, the states at 0, +1.7 and +14.7 are metals.", "This order ends lower than in the list, after a relaxation that shifts atoms by up to 0.14 Å.", "The starting structure's symmetry leaves electrons in a partly filled degenerate level, which this order's lower symmetry splits. Parallel spins weren't found with the same distortion, so the small difference between the two may hold more than a coupling of the spins.", "Without a U, the gap in r²SCAN of a compound with moments on an open d shell can be several times too narrow."]}}